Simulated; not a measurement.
{"subject": "A step of wet etching: the Mo–O bond of MoO₂(OH)–OMoO₂OH, attacked in water by water, with 6 further water molecules", "context": "The cluster is a free molecule that stands for one site of MoO₃, as on the metal in an oxidising bath, with no lattice to hold it. A metal starts with at most four neighbours here, fewer than it has in many solids, and so may react far more easily than its film. Its levels include its uptake of water, which is taken to be fast, so they aren't like for like with a nonmetal's. It can take up only the case's own few waters, which it shares with any second metal, so it may still have too few. The etchant is met in rinses and every aqueous bath. Clusters and etchants are crossed systematically, so this needn't be a workable etch, and one step's rate isn't a film's etch rate.", "cluster_smiles": "[O]=[Mo](=[O])([OH])[O:2][Mo:1](=[O])(=[O])[OH]", "etchant_smiles": "[OH2:3]", "numbered_atoms": "1 is the centre, 2 leaves it, and 3 or an atom like it attacks. Protons on N, O, S and halogens are free to move, so the names are of the starting forms.", "total_charge": 0, "method": {"search": "A learned potential (OrbMol-v2), with a correction for the solvent that we fitted to DFT, searched at random for the complexes, intermediates and saddles, with protons passing directly or by way of the other molecules. It kept only paths on which the named etchant breaks the named bond, though a water may bind the centre too, and which leave the cluster's other bonds whole. So an attack by another of the molecules, on another bond or on a capping group may be faster. It also left out structures with a further bridge to a metal, which can be much lower. Most of that search ran on a quicker network that we taught to copy the potential, which then refined the lowest. A second search tried more of the waters on each metal, and other ways of sharing them and their protons, at the minima and saddles of the likelier paths, and a third did so again at those that then seemed to decide the barrier. DFT converged those that seemed clearly lower, and ωB97M-V chose among them. B3LYP-D4 binds each of a metal's ligands about 10 kJ/mol more weakly than ωB97M-V. That, and its liking for H₃O⁺, were then allowed for in choosing those forms, the paths and the side wells. All structures are closed shells, so no path by way of radicals, or of the solid's own electrons and holes, was searched.", "structures_and_vibrations": "B3LYP-D4 in PySCF, in a C-PCM continuum of water with SMD's radii (but at least 2 Å for metals), then converged the lowest candidates, followed each saddle downhill to both its ends by relaxations in short steps, and gave the vibrations, by differences of its forces. Its basis is def2-SVP on H to F, and def2-TZVP on heavier atoms without the main groups' f functions, with diffuse functions on N, chalcogens and halogens. Every structure, vibration and energy here is from DFT or beyond. ", "energies": "Final energies are single points by PySCF, in the def2-TZVPD basis with density fitting, in SMD's continuum of water at 25 °C, with SMD18's radii for Br and I and at least 2 Å for each metal. Elements past Kr have def2's scalar-relativistic core potentials, and there is no other relativity, no spin–orbit coupling and no counterpoise correction. The second continuum is C-PCM, with 1.2 times the van der Waals radii (1.32 Å for H, and at least 2.4 Å for metals) and no surface tensions. The values in a vacuum are on the same structures. There most ions with two or more negative charges don't bind their last electrons, which only the basis holds in. CCSD(T) is a composite estimate of its basis limit in a vacuum, with ωB97M-V's solvation energy added: Hartree–Fock in quadruple zeta, MP2's correlation extrapolated from triple and quadruple zeta (both by PySCF), and Psi4's DLPNO-CCSD(T) less its local MP2 in triple zeta, with its normal cut-offs, but for a tight one on pairs and looser ones on triples. The bases are jun-cc-pV(n+d)Z for H, B to F and Al to Cl, cc-pwCVnZ for the d block, and aug-cc-pwCVnZ less its highest diffuse shell for the heavier p block, with core potentials from Cu on. The d block's outer cores and the heavier p block's d shells are correlated, and other cores are frozen. On 14 small reactions of ours, the local approximation was 0.014 eV (0.6% of their mean size) from canonical CCSD(T) on average, and at most 0.04 eV (3%), and bound every complex a little too weakly.", "charges_and_bond_orders": "Charges, Wiberg's bond orders (both in intrinsic atomic orbitals) and frontier levels are ωB97M-V's in SMD. Atoms are numbered by their lines in that point's own structure, and angles are in degrees.", "free_energies": "A free energy adds to each method's energy the zero-point and thermal terms of a rigid rotor and harmonic oscillator, with Grimme's free-rotor entropy for soft modes, at 1 mol/L. Each state is the lowest arrangement that was found for it, with no symmetry number or entropy of conformers, so values are for one bond. Changes of conformer and of hydrogen bonds, the moves of protons away from an intermediate's centre or within the reactants' and products' complexes, and a metal's uptake of water are all taken to be fast.", "barriers_and_rates": "The barrier is the largest rise in free energy along the path, from the separate reactants, their complex, or any intermediate that is reached before that rise's top. B3LYP-D4, with estimated thermal terms, judges which minima off the path are so reached. But where such a minimum seemed deep enough to raise the barrier, and its way in lay within about 30 kJ/mol of that top, ωB97M-V at 25 °C settles it for all methods. Every method's barrier is along the path that is lowest by ωB97M-V, which needn't be its own lowest. Rates are Eyring's, with no tunnelling or recrossing. The continuum is that of pure water at 25 °C at every temperature, which is a rough stand-in for a hot or concentrated bath, and its own entropy is counted in the energy. Bringing molecules together costs a gas's entropy here, so a barrier from the separate reactants probably grows too fast with temperature, by roughly 15 kJ/mol in 100 K, and these rates give no reliable activation energy."}, "known_errors": "These calculations missed their check against measurements, in every method. On 31 measured rates of molecules in water, ωB97M-V's barriers are 13 kJ/mol (17%) off on average, which is over a hundredfold in rate. It orders 49 of 53 clearly different pairs of molecules' rates rightly, but its differences are about as far off as the measured ones are large. Against 19 etch rates of Si, Ge and their compounds, each taken as one site's barrier, it's 27 kJ/mol (30%) off, and orders only 16 of 21 clear pairs rightly, so it doesn't predict selectivities. Its 22 activation energies are 30 kJ/mol (51%) too low on average. No molecule tested an oxidation, fluoride's attack on Si, or any bond of Si or Ge but Si–O, and nothing tested HfO₂, ZrO₂, a low-k film or any III–V compound but AlN. For metals, ωB97M-V's barriers are 15 kJ/mol (29%) too low on average for eight exchanges on dissolved Al and Ga. Against nine etch rates of metals' oxides they are 44 (54%) too low, and order only 8 of 14 clear pairs rightly. In our own tests, three new searches in place of the one, with an earlier and less thorough way of following them up, moved 102 barriers by 4 kJ/mol (6%) on average, 13 of them by over 10, and by at most 26. Converging and vibrating the structures again in a triple-zeta basis on every atom moved 21 smaller cases' barriers by 1.2 kJ/mol (1.4%) on average, and by at most 4. The forces leave out the grid's response. Adding it, on a finer grid, moved 34 structures' free energies by 0.3 kJ/mol on average (0.4% of a typical barrier), and by at most 3.", "separate_reactants": {"about": "The zero of every level is the cluster alone at 1 mol/L, and the etchant together with its waters at 7.9 mol/L, which is pure water's 55.3 shared among such clusters, each in the continuum. Its metal has taken up no more water there, so the other levels include any that it then binds.", "cluster": {"centre": "Mo6", "centre's_charge": 1.97, "centre's_neighbours": [{"atoms": "Mo6–O5", "group": "O(Mo), which leaves", "length_ang": 1.88, "bond_order": 0.76, "charge": -0.8, "hydrogen_bonds_accepted": 0}, {"atoms": "Mo6–O7", "group": "O", "length_ang": 1.697, "bond_order": 1.72, "charge": -0.62, "hydrogen_bonds_accepted": 0, "angle_from_the_leaving_atom": 110}, {"atoms": "Mo6–O8", "group": "O", "length_ang": 1.695, "bond_order": 1.73, "charge": -0.61, "hydrogen_bonds_accepted": 0, "angle_from_the_leaving_atom": 108}, {"atoms": "Mo6–O9", "group": "OH", "length_ang": 1.867, "bond_order": 0.87, "charge": -0.77, "hydrogen_bonds_accepted": 0, "angle_from_the_leaving_atom": 111}], "highest_filled_eV": -11.493, "lowest_empty_eV": -0.696, "imaginary_modes_counted_as_real_per_cm": ["28i"]}, "etchant_with_its_waters": {"molecules": "7 H₂O", "highest_filled_eV": -11.264}}, "mechanism": "hydrolysis, in which the metal's uptake of water isn't counted as a step of its own", "lowest_path_found": [{"point": "the reactants' complex", "molecules": "Mo₂H₆O₉ + 5 H₂O", "free_energy_at_25_C_kJ_per_mol": {"ωB97M-V": -25.9, "PBE0-D3(BJ)": -21.5, "r²SCAN-D4": -36.0, "LC-ωPBE-D3(BJ)": -27.2, "ωB97M-V in C-PCM": -37.4}, "energy_without_thermal_terms_by_ωB97M-V_kJ_per_mol": -99.5, "centre": "Mo6", "centre's_charge": 1.88, "centre's_neighbours": [{"atoms": "Mo6–O5", "group": "O(Mo), which leaves", "length_ang": 1.887, "bond_order": 0.79, "charge": -0.8, "hydrogen_bonds_accepted": 0}, {"atoms": "Mo6–O7", "group": "O", "length_ang": 1.7, "bond_order": 1.77, "charge": -0.57, "hydrogen_bonds_accepted": 0, "angle_from_the_leaving_atom": 102}, {"atoms": "Mo6–O8", "group": "O", "length_ang": 1.704, "bond_order": 1.76, "charge": -0.58, "hydrogen_bonds_accepted": 0, "angle_from_the_leaving_atom": 102}, {"atoms": "Mo6–O9", "group": "OH₂", "length_ang": 2.107, "bond_order": 0.39, "charge": -0.71, "hydrogen_bonds_accepted": 0, "angle_from_the_leaving_atom": 157}, {"atoms": "Mo6–O14", "group": "OH₂", "length_ang": 2.241, "bond_order": 0.25, "charge": -0.77, "hydrogen_bonds_accepted": 0, "angle_from_the_leaving_atom": 87}, {"atoms": "Mo6–O15", "group": "OH₂", "length_ang": 2.314, "bond_order": 0.21, "charge": -0.75, "hydrogen_bonds_accepted": 0, "angle_from_the_leaving_atom": 83}]}, {"point": "saddle 1", "what": "Between the two ends of its descents, Mo6–O5 breaks.", "unstable_mode_per_cm": "52i", "that_mode_mostly_changes": ["O5–Mo6"], "free_energy_at_25_C_kJ_per_mol": {"ωB97M-V": 22.9, "PBE0-D3(BJ)": 37.3, "r²SCAN-D4": 15.3, "LC-ωPBE-D3(BJ)": 26.7, "ωB97M-V in C-PCM": -5.7}, "energy_without_thermal_terms_by_ωB97M-V_kJ_per_mol": -53.8, "centre": "Mo6", "centre's_charge": 1.92, "centre's_neighbours": [{"atoms": "Mo6–O5", "group": "OH(Mo), which leaves", "length_ang": 3.112, "bond_order": 0.04, "charge": -0.83, "hydrogen_bonds_accepted": 1}, {"atoms": "Mo6–O7", "group": "OH", "length_ang": 1.904, "bond_order": 0.77, "charge": -0.8, "hydrogen_bonds_accepted": 1, "angle_from_the_leaving_atom": 78}, {"atoms": "Mo6–O8", "group": "O", "length_ang": 1.717, "bond_order": 1.63, "charge": -0.64, "hydrogen_bonds_accepted": 1, "angle_from_the_leaving_atom": 83}, {"atoms": "Mo6–O9", "group": "OH", "length_ang": 1.898, "bond_order": 0.8, "charge": -0.81, "hydrogen_bonds_accepted": 0, "angle_from_the_leaving_atom": 60}, {"atoms": "Mo6–O15", "group": "O", "length_ang": 1.696, "bond_order": 1.75, "charge": -0.6, "hydrogen_bonds_accepted": 0, "angle_from_the_leaving_atom": 166}, {"atoms": "Mo6–O16", "group": "OH₂", "length_ang": 2.465, "bond_order": 0.17, "charge": -0.78, "hydrogen_bonds_accepted": 0, "angle_from_the_leaving_atom": 85}]}, {"point": "the products' complex", "molecules": "MoH₇O₆⁺ + MoHO₄⁻ + 4 H₂O", "free_energy_at_25_C_kJ_per_mol": {"ωB97M-V": -5.6, "PBE0-D3(BJ)": -5.3, "r²SCAN-D4": -19.4, "LC-ωPBE-D3(BJ)": -7.6, "ωB97M-V in C-PCM": -14.2}, "energy_without_thermal_terms_by_ωB97M-V_kJ_per_mol": -86.1, "centre": "Mo6", "centre's_charge": 1.89, "centre's_neighbours": [{"atoms": "Mo6–O5", "group": "O(Mo), which leaves", "length_ang": 6.413, "bond_order": 0, "charge": -0.72, "hydrogen_bonds_accepted": 0}, {"atoms": "Mo6–O7", "group": "O", "length_ang": 1.702, "bond_order": 1.75, "charge": -0.59, "hydrogen_bonds_accepted": 0}, {"atoms": "Mo6–O8", "group": "O", "length_ang": 1.699, "bond_order": 1.78, "charge": -0.57, "hydrogen_bonds_accepted": 0}, {"atoms": "Mo6–O9", "group": "OH", "length_ang": 1.898, "bond_order": 0.83, "charge": -0.78, "hydrogen_bonds_accepted": 0}, {"atoms": "Mo6–O14", "group": "OH₂", "length_ang": 2.296, "bond_order": 0.22, "charge": -0.76, "hydrogen_bonds_accepted": 0}, {"atoms": "Mo6–O15", "group": "OH₂", "length_ang": 2.253, "bond_order": 0.25, "charge": -0.75, "hydrogen_bonds_accepted": 0}, {"atoms": "Mo6–O16", "group": "OH₂", "length_ang": 2.122, "bond_order": 0.36, "charge": -0.71, "hydrogen_bonds_accepted": 0}]}], "barrier": {"at_25_C_kJ_per_mol": {"ωB97M-V": 48.8, "PBE0-D3(BJ)": 58.9, "r²SCAN-D4": 51.4, "LC-ωPBE-D3(BJ)": 53.9, "ωB97M-V in C-PCM": 31.7}, "range_over_the_methods_kJ_per_mol": 27.2, "that_range_as_percent_of_ωB97M-V's_barrier": 56, "by_ωB97M-V_it_runs": "from the reactants' complex to saddle 1", "its_parts_by_ωB97M-V_kJ_per_mol": {"energy_in_a_vacuum": 22.4, "the_continuum": 23.3, "zero_point_energy": -2.3, "thermal_enthalpy": -3.5, "minus_T_times_entropy": 9.0}, "the_same_rise_by_the_structures'_B3LYP-D4_kJ_per_mol": 67.3}, "rates": [{"celsius": 25, "barrier_by_ωB97M-V_kJ_per_mol": 48.8, "log10_of_the_rate_per_second_in_pure_water": {"ωB97M-V": 4.2, "PBE0-D3(BJ)": 2.5, "r²SCAN-D4": 3.8, "LC-ωPBE-D3(BJ)": 3.4, "ωB97M-V in C-PCM": 7.2}}, {"celsius": 80, "barrier_by_ωB97M-V_kJ_per_mol": 49.9, "log10_of_the_rate_per_second_in_pure_water": {"ωB97M-V": 5.5, "PBE0-D3(BJ)": 4.0, "r²SCAN-D4": 5.1, "LC-ωPBE-D3(BJ)": 4.7, "ωB97M-V in C-PCM": 8.0}}, {"celsius": 160, "barrier_by_ωB97M-V_kJ_per_mol": 51.8, "log10_of_the_rate_per_second_in_pure_water": {"ωB97M-V": 6.7, "PBE0-D3(BJ)": 5.0, "r²SCAN-D4": 6.4, "LC-ωPBE-D3(BJ)": 6.1, "ωB97M-V in C-PCM": 8.8}}], "net_reaction": {"about": "That bond's reaction with the neutral reagent, between separate molecules in the continuum with no explicit water, each at 1 mol/L but for water, which is pure. Against eight measured equilibria, ωB97M-V's net reactions are 28 kJ/mol (109%) too favourable for the four in which HF replaces a borate's OH, and 6 (47%) off on average for the rest.", "smiles": "O + [O]=[Mo](=[O])([OH])[O][Mo](=[O])(=[O])[OH] >> [O]=[Mo](=[O])([OH])[OH] + [O]=[Mo](=[O])([OH])[OH]", "free_energy_at_25_C_kJ_per_mol": {"ωB97M-V": 1.7, "PBE0-D3(BJ)": 5.8, "r²SCAN-D4": 2.4, "LC-ωPBE-D3(BJ)": 6.6, "CCSD(T)": 15.6, "ωB97M-V in C-PCM": -2.0}, "energy_without_thermal_terms_by_ωB97M-V_kJ_per_mol": 19.5}, "starts_in_the_search": 9674, "series": ["MO₂(OH)–OMO₂OH, in which what changes is the element M", "MoO₂(OH)–OMoO₂OH with each etchant"], "structures_ang": {"the separate cluster": ["O 0.013 0.832 -2.370", "Mo 0.244 -0.690 -1.662", "O 1.974 -1.318 -1.981", "O -0.847 -1.778 -2.377", "O -0.124 -0.597 0.179", "Mo -0.273 0.577 1.640", "O 0.750 1.913 1.423", "O 0.221 -0.248 3.037", "O -2.016 1.222 1.820", "H 2.702 -0.685 -2.125", "H -2.645 0.774 2.417"], "the reactants' complex": ["O 1.002 4.080 -0.089", "Mo 0.114 3.259 -1.342", "O 1.148 2.104 -2.153", "O -0.475 4.417 -2.482", "O -1.331 2.287 -0.596", "Mo -1.815 0.642 0.190", "O -2.410 1.145 1.701", "O -3.204 0.225 -0.703", "O -1.613 -1.383 0.737", "O 2.452 0.389 -0.343", "O 0.685 2.915 2.412", "O 0.594 -2.466 1.774", "O 1.310 -2.115 -0.875", "O 0.215 0.615 1.139", "O -0.511 -0.231 -1.511", "O -2.279 -3.060 -1.149", "H 0.070 0.437 -1.927", "H -1.921 -3.953 -1.017", "H 2.150 0.989 -1.059", "H 0.454 -3.316 2.221", "H 0.874 3.425 1.591", "H 1.510 2.936 2.921", "H -1.854 -2.053 0.020", "H 2.276 -0.514 -0.677", "H -1.884 -2.756 -1.983", "H 0.093 -0.988 -1.288", "H 1.031 0.502 0.577", "H 0.384 1.431 1.689", "H -0.782 -1.706 1.184", "H 1.115 -1.928 2.391", "H 1.134 -2.412 0.046", "H 1.467 -2.915 -1.399"], "saddle 1": ["O -1.761 1.047 -3.769", "Mo -0.480 0.762 -2.672", "O 0.244 2.287 -2.407", "O -1.105 -1.521 -2.646", "O -1.434 0.611 -0.998", "Mo -1.676 -1.678 1.097", "O 0.201 -1.607 0.781", "O -2.062 -2.618 -0.287", "O -3.015 -0.337 1.006", "O 1.205 -0.184 -1.308", "O 0.750 -0.036 -3.946", "O -0.323 2.044 1.018", "O 1.698 -0.979 2.941", "O 2.297 1.845 0.210", "O -2.034 -2.648 2.441", "O -0.928 0.009 2.730", "H -1.451 -1.921 -1.816", "H -2.912 0.193 0.184", "H 0.821 -0.756 -0.598", "H 1.668 0.533 -0.814", "H -1.032 1.159 -0.273", "H 1.558 -0.393 -3.543", "H 0.814 -1.412 1.539", "H -0.607 2.965 1.120", "H 2.458 -0.391 2.808", "H 2.029 -1.711 3.486", "H 2.671 2.598 -0.276", "H -0.409 -2.117 -2.963", "H 0.638 2.074 0.795", "H 2.968 1.608 0.870", "H -0.741 0.823 2.200", "H -0.054 -0.249 3.087"], "the products' complex": ["O 0.538 -0.421 -1.907", "Mo 1.473 -1.737 -1.189", "O 2.865 -1.030 -0.152", "O 0.389 -2.680 -0.187", "O 2.153 -2.728 -2.420", "Mo -2.202 0.047 1.382", "O -1.747 1.302 2.438", "O -3.652 0.561 0.661", "O -2.892 -1.301 2.526", "O -2.099 -0.786 -2.750", "O 1.002 2.600 0.439", "O 1.979 0.523 1.845", "O 1.822 2.080 -2.065", "O -0.238 -0.992 1.961", "O -2.124 -1.565 -0.190", "O -0.931 0.909 -0.082", "H -2.242 -1.247 -1.130", "H -0.457 0.355 -0.760", "H -1.139 -0.592 -2.671", "H 0.856 3.535 0.650", "H 1.393 2.559 -0.476", "H -1.293 -2.098 -0.212", "H -2.301 -1.634 3.223", "H -2.515 0.072 -2.928", "H -0.274 1.609 0.212", "H 2.525 0.713 2.624", "H 0.030 -1.728 1.369", "H 0.556 -0.395 1.994", "H 1.721 1.394 1.453", "H 2.607 -0.442 0.619", "H 1.422 1.182 -2.099", "H 2.774 1.934 -2.176"]}, "run_times": ["search by a learned potential (OrbMol-v2) plus a model of solvation (32 atoms): 711 s on 32 vCPUs (Intel Xeon).", "convergence of saddles, with the descents to their ends, by B3LYP-D4 in C-PCM water, in PySCF, 3 runs (32 atoms): 375 to 1,813 s each on 16 vCPUs (AMD EPYC).", "relaxation of the lowest candidates by B3LYP-D4 in C-PCM water, in PySCF, 4 runs (32 atoms): 412 to 972 s each on 16 vCPUs (AMD EPYC).", "search by a learned potential (OrbMol-v2) plus a model of solvation, 5 runs (11 to 32 atoms): 103 to 940 s each on 16 vCPUs (AMD EPYC).", "vibrations by B3LYP-D4 in C-PCM water, in PySCF, 5 runs (32 atoms): 1,238 to 1,853 s each on 32 vCPUs (AMD EPYC, Intel Xeon).", "def2-TZVPD single points in PySCF, in four functionals in SMD water, and in ωB97M-V also in C-PCM and a vacuum, 6 runs (32 atoms): 1,558 to 2,320 s each on 8 vCPUs (AMD EPYC, Intel Xeon).", "relaxation of the lowest candidates by B3LYP-D4 in C-PCM water, in PySCF (11 atoms): 548 s on 8 vCPUs (Intel Xeon).", "vibrations by B3LYP-D4 in C-PCM water, in PySCF, 2 runs (11 to 21 atoms): 165 to 243 s each on 16 vCPUs (AMD EPYC).", "relaxation of the lowest candidates by B3LYP-D4 in C-PCM water, in PySCF, 3 runs (3 to 21 atoms): 17 to 242 s each on 4 vCPUs (AMD EPYC).", "search by a learned potential (OrbMol-v2) plus a model of solvation, 2 runs (3 to 7 atoms): 10 to 157 s each on 4 vCPUs (AMD EPYC).", "vibrations by B3LYP-D4 in C-PCM water, in PySCF, 2 runs (3 to 7 atoms): 7 to 68 s each on 4 vCPUs (AMD EPYC).", "def2-TZVPD single points in PySCF, in four functionals in SMD water, and in ωB97M-V also in C-PCM and a vacuum, 4 runs (3 to 21 atoms): 18 to 608 s each on 4 vCPUs (AMD EPYC, Intel Xeon)."]}